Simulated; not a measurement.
{"property": "formation energy and charge levels of a defect in a 2D semiconductor or insulator", "host": "monolayer PtSe₂ (1T)", "formula": "PtSe2", "defect": "Si on a site of Se", "symbol": "Si_Se", "series": ["Atoms on a site of Se, in monolayer PtSe₂, with what is put in changing", "Monolayers with Si on the site of an anion, with the host changing"], "method": "Plane-wave PAW DFT in our DFT code, on a free-standing monolayer that repeats only in its plane, with no symmetry and no vibrations. r²SCAN+rVV10 made 79 rough relaxations in a cell of 36 sites at one k-point, from different sites, remade bonds, random moves and net spins, and from the lowest neutral shapes among 120 relaxations in the learned potential PET-MAD and in another. r²SCAN+rVV10 relaxed the lowest few at each charge in the main cell of 75 sites at Γ, and HSE06, which has no dispersion here, relaxed the lowest few of those, and each charge's shape at the next. r²SCAN+rVV10 also tried HSE06's lowest. rev-vdW-DF2 relaxed only r²SCAN+rVV10's lowest, or failing that HSE06's. Each of these three functionals has its own lattice, which is held. Forces were brought under 0.025 eV/Å. The charges from −2 to +2 were tried. The screened hybrid is a single point on HSE06's structure. It is r²SCAN with a share of exact exchange that follows the sheet's calculated screening, from 6% at short range to 100% at long range. Spin–orbit coupling is only in the values that name it, which are single points with any moment along the normal. Each listed charge's lowest state in the main cell was tested by our DFT code's search for lower electronic states. A charged cell is corrected to a lone defect by our own form of the dielectric-slab correction (after Komsa and others, Phys. Rev. X 4, 031044), with r²SCAN+rVV10's static polarisabilities and the far atoms' potentials.", "lab_check_and_known_error": "This kind missed its lab check for levels, sites and ionisation energies, and passed it for the type of doping. The levels were measured by tunnelling in Mo and W dichalcogenides on substrates, while these sheets are free, and are themselves uncertain by 0.1 to 0.35 eV. With spin–orbit shifts added, HSE06's one-electron levels missed 21 measured depths by 0.30 eV on average (14% of the gap, against a mark of 10%), mostly by being shallower, and ordered 87% of clearly different pairs rightly. Its charge transition levels missed 12 by 0.29 eV (15%), the screened hybrid's by 0.27 (14%), and both ordered only 55% rightly. HSE06 had the measured type of doping in 24 of 26 cases, and the site, shape or spin in 10 of 14, some of them measured on thicker crystals, and two hosts' ionisation energies missed by 3% on average. Before doubtful measurements were set aside those were 25 of 29, 10 of 15 and, for three hosts, 6%. No formation energy was checked against a measurement. In r²SCAN+rVV10, and mostly in Mo and W dichalcogenides, a cell about twice as large moved formation energies and levels by 0.02 eV on average (under 1% of the mean energy or gap), though a shallow carrier's can move by 0.2. In that functional VASP repeated 49 formation energies to 0.02 eV on average (0.7% of their mean size), and 99 levels to under 0.01 eV (0.3% of the gap). In 59 cases from across this kind, a search with three times the starts found an HSE06 state that was over 0.1 eV lower (4% of a typical gap) at 10 of 195 charges, by up to 0.85 eV, though at none in a Mo or W dichalcogenide.", "definitions": "A defect counts as named while its guests stay near their sites and no other atom leaves its own by most of a bond. Other defects of the same atoms, such as swaps, weren't searched in full. Charge transition levels are thermodynamic, between the lowest shapes and spins found at each charge, and include the weakly screened energy of charging a sheet in vacuum. Of the band gaps, only the screened hybrid's and G₀W₀'s have that energy too, so a level just beyond another method's edge (a negative depth) can be inside a free sheet's gap. The screened hybrid's depths can be a few tenths of an eV too large, as its gap is mostly wider than G₀W₀'s and lacks spin–orbit coupling. A substrate or a dielectric would narrow the gap, and make donors and acceptors shallower. A carrier spreads over the cell if its mean weight on the outer half of the atoms is over 60% of that on all. A charge that is only such a carrier isn't counted, and a method that doesn't hold a charge has no value for its levels. A defect that is positive at mid-gap acts as a donor, and one that is negative as an acceptor, while a neutral one may still be a deep trap. There two charges are given where a level lies within 0.1 eV, and a neutral defect's spread carrier counts as given up. The screening length is 2π times the in-plane polarisability. One-electron levels are Kohn–Sham eigenvalues above that method's valence band, aligned by the far atoms with no charge correction. They're among the ten bands on either side of the last filled one, less those that spread over the cell. Without spin or spin–orbit coupling each holds two electrons. HSE06's solid reservoirs have r²SCAN+rVV10's cells, which are scaled to its own minimum unless they hold layers, chains or molecules. In a limit that is rich in one of the host's elements, the monolayer sets the other's, and no further compound is considered. A method in which the monolayer is unstable against its elements has no such limits. Heights count from the bent sheet, and nearest atoms are in Å from the defect's middle, with z along the normal. Moments are Hirshfeld's. A small v is a vacancy.", "notes": ["HSE06 suits metals poorly, so its formation energies that rest on metallic Pt are less sure, though the levels don't rest on that. In HSE06, r²SCAN+rVV10 and rev-vdW-DF2 that metal has a cohesion of about 4.9, 6.1 and 5.9 eV an atom.", "In HSE06 the level to the charge +2 lies well inside the valence band, and isn't listed.", "In r²SCAN+rVV10 the level to the charge -2 lies well inside the conduction band, and isn't listed."], "host_values": {"lattice_constants_Å": {"HSE06": [3.692], "r²SCAN+rVV10": [3.684], "rev-vdW-DF2": [3.719]}, "bonds_in_HSE06_Å": {"Pt–Se": [2.5]}, "band_gap_eV": {"HSE06": 1.98, "screened hybrid": 2.47, "r²SCAN+rVV10": 1.57, "rev-vdW-DF2": 1.3, "r²SCAN+rVV10 with spin–orbit coupling": 1.4, "G₀W₀ from r²SCAN, on HSE06's structure": 2.35}, "valence_band_from_the_vacuum_eV": {"HSE06": -6.13, "screened hybrid": -6.44, "r²SCAN+rVV10": -5.95, "rev-vdW-DF2": -5.86, "r²SCAN+rVV10 with spin–orbit coupling": -5.75}, "static_screening_length_in_r²SCAN+rVV10_Å": 45.9, "formation_energy_eV_per_formula_unit": {"HSE06": -1.55, "r²SCAN+rVV10": -1.06, "rev-vdW-DF2": -0.88}}, "formation_energy_when_neutral_eV": {"from diamond-structure Si and solid Se (P3_121)": {"HSE06": 0.99, "r²SCAN+rVV10": 1.02, "rev-vdW-DF2": 0.82}, "on the two limits": "They are lower bounds, since a guest's own compounds with the host's elements may form first, which can raise them by several eV.", "Pt-rich, with Si from diamond-structure Si": {"HSE06": 0.22, "r²SCAN+rVV10": 0.49, "rev-vdW-DF2": 0.38}, "Se-rich, with Si from diamond-structure Si": {"HSE06": 0.99, "r²SCAN+rVV10": 1.02, "rev-vdW-DF2": 0.82}}, "charge_with_the_Fermi_level_at_mid_gap": {"HSE06": "0", "screened hybrid": "0", "r²SCAN+rVV10": "0", "rev-vdW-DF2": "0"}, "charges_stable_within_the_gap": {"HSE06": [0, -1], "screened hybrid": [1, 0, -1]}, "charge_transition_levels": [{"transition": "(+1/0)", "from_the_vacuum_eV": {"HSE06": -6.16, "screened hybrid": -6.13, "r²SCAN+rVV10": -6.05, "rev-vdW-DF2": -6.0, "r²SCAN+rVV10 with spin–orbit coupling": -5.95}, "above_the_valence_band_eV": {"HSE06": -0.03, "screened hybrid": 0.31, "r²SCAN+rVV10": -0.1, "rev-vdW-DF2": -0.13, "r²SCAN+rVV10 with spin–orbit coupling": -0.2}, "below_the_conduction_band_eV": {"HSE06": 2.01, "screened hybrid": 2.16, "r²SCAN+rVV10": 1.67, "rev-vdW-DF2": 1.44, "r²SCAN+rVV10 with spin–orbit coupling": 1.6}}, {"transition": "(0/-1)", "from_the_vacuum_eV": {"HSE06": -4.45, "screened hybrid": -4.49, "r²SCAN+rVV10": -4.46, "rev-vdW-DF2": -4.44, "r²SCAN+rVV10 with spin–orbit coupling": -4.44}, "above_the_valence_band_eV": {"HSE06": 1.68, "screened hybrid": 1.96, "r²SCAN+rVV10": 1.49, "rev-vdW-DF2": 1.42, "r²SCAN+rVV10 with spin–orbit coupling": 1.31}, "below_the_conduction_band_eV": {"HSE06": 0.3, "screened hybrid": 0.52, "r²SCAN+rVV10": 0.08, "rev-vdW-DF2": -0.12, "r²SCAN+rVV10 with spin–orbit coupling": 0.09}}], "agreement_of_the_methods": "HSE06, r²SCAN+rVV10 and rev-vdW-DF2 agree on the sign of the formation energy from the elements, and span 0.20 eV, or 20% of the largest. HSE06, screened hybrid, r²SCAN+rVV10 and rev-vdW-DF2 agree on its charge at mid-gap. From the vacuum, the 4 functionals' (+1/0) levels span 0.16 eV, or 8% of HSE06's gap. From the vacuum, the 4 functionals' (0/-1) levels span 0.05 eV, or 3% of HSE06's gap.", "states": [{"charge": 1, "method": "HSE06", "net_spin_μB": 1, "structure": "One Si lies 0.67 Å inwards and 0.05 Å sideways from a site of Se, with 3 Pt at 2.26, 2.28 and 2.31 Å.", "largest_moments_μB": ["Se 0.26", "Se 0.14", "Pt 0.06"], "Bader_charges_e": ["Si +1.81"], "one_electron_levels_in_the_gap_eV": {"HSE06": ["1.72: up, empty, 39% on Se, 34% on Pt, 27% on Si", "0.17: down, filled, 78% on Se, 17% on Pt, 5% on Si", "0.42: down, empty, 74% on Se, 20% on Pt, 7% on Si", "1.78: down, empty, 43% on Se, 33% on Pt, 24% on Si"], "r²SCAN+rVV10 with spin–orbit coupling": ["0.14: empty", "1.19 (×2): empty"]}, "charge_correction_eV": 0.74, "nearest_atoms": ["Si 0.00 0.00 0.59", "Pt -0.03 -2.17 -0.05", "Pt 1.86 1.16 -0.04", "Pt -1.90 1.15 -0.03", "Se 1.83 -1.02 -1.34", "Se -1.89 -1.02 -1.35", "Se -0.03 2.21 -1.36", "Se -3.70 0.06 1.29", "Se 3.66 0.07 1.29", "Se -1.87 3.24 1.29", "Se 1.80 -3.19 1.28", "Se 1.85 3.25 1.28", "Se -1.85 -3.19 1.27"], "next_states_found": [{"higher_by_eV": {"HSE06": 0.94}, "net_spin_μB": 1, "structure": "One Pt lies 1.29 Å along the normal and 0.64 Å sideways from a site of Pt, with 1 Si at 2.25 Å and 3 Se at 2.37 (×2) and 2.69 Å. From it, that site's other neighbours are 2 Se at 3.75 Å. One Si lies 0.05 Å along the normal and 1.17 Å sideways from a site of Pt, with 3 Pt at 2.25, 2.68 and 2.70 Å and 2 Se at 2.35 Å. A site of Se is empty, and around it Pt–Pt is 3.52 Å, against 3.69 Å in the perfect sheet. Those two sites are 2.49 Å apart. The sheet bends by 0.2 Å across the cell."}]}, {"charge": 0, "method": "HSE06", "net_spin_μB": 0, "structure": "One Si lies 0.66 Å inwards from a site of Se, with 3 Pt at 2.28 Å.", "Bader_charges_e": ["Si +1.85"], "one_electron_levels_in_the_gap_eV": {"HSE06": ["0.18 (×2): filled, 78% on Se, 17% on Pt, 5% on Si", "1.81: empty, 42% on Se, 33% on Pt, 25% on Si"], "r²SCAN+rVV10 with spin–orbit coupling": ["0.14 (×2): filled", "1.23 (×2): empty"]}, "nearest_atoms": ["Si 0.00 0.00 0.58", "Pt 0.00 -2.18 -0.08", "Pt -1.89 1.09 -0.08", "Pt 1.89 1.09 -0.08", "Se 1.87 -1.08 -1.37", "Se 0.00 2.16 -1.37", "Se -1.87 -1.08 -1.37", "Se 3.69 0.02 1.25", "Se -1.86 3.19 1.25", "Se 1.83 -3.21 1.25", "Se 1.86 3.19 1.25", "Se -1.83 -3.21 1.25", "Se -3.69 0.02 1.25"]}, {"charge": -1, "method": "HSE06", "net_spin_μB": 1, "structure": "One Si lies 0.36 Å inwards from a site of Se, with 3 Pt at 2.35 Å.", "largest_moments_μB": ["Si 0.42", "Pt 0.10", "Pt 0.10", "Pt 0.10", "Se 0.06", "Se 0.06", "Se 0.06"], "Bader_charges_e": ["Si +1.48"], "one_electron_levels_in_the_gap_eV": {"HSE06": ["0.26 (×2): up, filled, 77% on Se, 17% on Pt, 6% on Si", "0.87: up, filled, 43% on Se, 31% on Si, 25% on Pt", "0.37 (×2): down, filled, 74% on Se, 19% on Pt, 7% on Si"], "r²SCAN+rVV10 with spin–orbit coupling": ["0.12: filled", "0.18: filled", "0.27: filled", "0.33: filled", "0.73: filled"]}, "charge_correction_eV": 0.73, "nearest_atoms": ["Si 0.00 0.00 0.90", "Pt 0.00 -2.15 -0.06", "Pt -1.86 1.07 -0.06", "Pt 1.86 1.07 -0.06", "Se 1.84 -1.06 -1.33", "Se -1.84 -1.06 -1.33", "Se 0.00 2.12 -1.33", "Se -1.86 3.19 1.25", "Se 1.83 -3.20 1.25", "Se 3.69 0.01 1.25", "Se 1.85 3.19 1.25", "Se -1.83 -3.20 1.25", "Se -3.69 0.01 1.25"]}], "lowest_neutral_shapes_of_the_search": [{"method": "r²SCAN+rVV10, roughly, in the small cell", "above_the_lowest_eV": 0.0, "net_spin_μB": 0, "structure": "One Si lies 0.62 Å inwards from a site of Se, with 3 Pt at 2.28 Å."}, {"method": "r²SCAN+rVV10, roughly, in the small cell", "above_the_lowest_eV": 1.8, "net_spin_μB": 0, "structure": "One Pt lies 1.18 Å along the normal and 0.56 Å sideways from a site of Pt, with 1 Si at 2.31 Å and 3 Se at 2.38 (×2) and 2.52 Å. From it, that site's other neighbours are 2 Se at 3.62 Å. One Si lies 1.17 Å inwards and 0.66 Å sideways from a site of Se, with 3 Pt at 2.31, 2.43 and 2.51 Å and 2 Se at 2.45 and 2.48 Å. Those two sites are 2.51 Å apart. The sheet bends by 0.1 Å across the cell."}], "run_times": ["r²SCAN+rVV10 single point in our DFT code (36 atoms): 16 s on 4 vCPUs (AMD EPYC).", "r²SCAN+rVV10 rough relaxations of the search, up to eight in turn, in our DFT code, 19 runs (36 atoms): 44 to 1,013 s each on 4 vCPUs (AMD EPYC, Intel Xeon).", "relaxations with a learned potential, and not DFT (36 atoms): 8 s on one shared H100.", "relaxations with the learned potential PET-MAD, and not DFT (36 atoms): 123 s on 16 vCPUs (AMD EPYC).", "r²SCAN+rVV10 single point in our DFT code, 6 runs (75 atoms): 33 to 152 s each on 16 vCPUs (AMD EPYC, Intel Xeon).", "r²SCAN+rVV10 relaxation in our DFT code, 12 runs (75 atoms): 46 to 209 s each on 16 vCPUs (AMD EPYC, Intel Xeon).", "HSE06 single point in our DFT code (75 atoms): 15 s on one H200.", "HSE06 relaxation in our DFT code, 4 runs (75 atoms): 12 to 17 s each on one H200.", "HSE06 relaxation in our DFT code, 5 runs (75 atoms): 143 to 364 s each on 16 vCPUs (AMD EPYC, Intel Xeon).", "HSE06 search for a lower electronic state in our DFT code (75 atoms): 498 s on 32 vCPUs (AMD EPYC).", "r²SCAN+rVV10 search for a lower electronic state in our DFT code, 4 runs (75 atoms): 234 to 683 s each on 16 vCPUs (Intel Xeon).", "screened hybrid single point in our DFT code (75 atoms): 23 s on one H200.", "screened hybrid single point with a search for a lower electronic state in our DFT code (75 atoms): 3,356 s on 32 vCPUs (Intel Xeon).", "rev-vdW-DF2 single point in our DFT code (75 atoms): 21 s on 16 vCPUs (AMD EPYC).", "rev-vdW-DF2 relaxation with a search for a lower electronic state in our DFT code, 4 runs (75 atoms): 48 to 208 s each on 16 vCPUs (AMD EPYC, Intel Xeon).", "r²SCAN+rVV10 spin–orbit single point in our DFT code (75 atoms): 12 s on one H100.", "r²SCAN+rVV10 spin–orbit single point with a search for a lower electronic state in our DFT code (75 atoms): 810 s on 32 vCPUs (AMD EPYC).", "HSE06 search for a lower electronic state in our DFT code, 3 runs (75 atoms): 24 to 34 s each on one H200.", "screened hybrid single point with a search for a lower electronic state in our DFT code, 3 runs (75 atoms): 36 to 88 s each on one H200.", "r²SCAN+rVV10 spin–orbit single point with a search for a lower electronic state in our DFT code, 3 runs (75 atoms): 16 to 27 s each on one H200."]}